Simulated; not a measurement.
{"formula": "IrAs3", "space_group": "Im-3", "property": "elastic stiffness", "method": {"name": "r²SCAN, from the stresses under strains of about 1% with the atoms relaxed, at 0 K", "program": "dft", "known_error": "In our tests of r²SCAN on semiconductors and insulators without moments, the bulk modulus was typically 6% from the measured one (167 crystals), and the shear modulus 4%, mostly too high (57)."}, "notes": ["The constants are the independent ones, in Voigt's notation.", "The first three moduli are a polycrystal's, as Hill's means of Reuss's and Voigt's bounds, and they give the sound speeds and the Debye temperature. The hydrostatic bulk modulus is a single crystal's, in the limit of zero pressure. The minimum conductivity is Cahill's estimate of what vibrations alone would carry in the same solid fully disordered, at high temperature, and isn't the crystal's.", "An elastically stable crystal can still have unstable vibrations.", "The values leave out spin–orbit coupling.", "The remaining notes are on the crystal's structure and ground state.", "The ground state's two gaps alone don't show whether spin–orbit coupling has inverted the bands."], "caution": "The crystal's structure or ground state is in some doubt; see the notes after the results.", "values": {"bulk_modulus_GPa": 143, "shear_modulus_GPa": 97.3, "young_modulus_GPa": 238, "poisson_ratio": 0.22, "elastically_stable": true, "elastic_constants_GPa": {"C11": 285, "C12": 72.8, "C44": 91.9}, "density_g_per_cm3": 8.97, "hydrostatic_bulk_modulus_GPa": 143, "bulk_modulus_bounds_GPa": [143, 143], "shear_modulus_bounds_GPa": [97.0, 97.5], "universal_anisotropy_index": 0.03, "bulk_over_shear_modulus": 1.48, "young_moduli_along_x_y_z_GPa": [255, 255, 255], "linear_compressibilities_along_x_y_z_per_TPa": [2.32, 2.32, 2.32], "longitudinal_sound_speed_km_per_s": 5.52, "transverse_sound_speed_km_per_s": 3.29, "mean_sound_speed_km_per_s": 3.64, "debye_temperature_K": 405, "minimum_lattice_thermal_conductivity_W_per_m_K": 0.94}, "measured": ["Measured: bulk modulus 150 GPa (skutterudite).", "Measured: density 9.12 g/cm³ (skutterudite, 298 K, X-ray density).", "Measured: density 9.12 g/cm³ (skutterudite)."], "structure": {"cell": {"a": 8.514}, "sites": [["Ir", "8c", 0.25, 0.25, 0.25], ["As", "24g", 0, 0.1451, 0.3479]], "relaxed_in": "r²SCAN", "starting_structure": "a measured one from the Crystallography Open Database"}, "ground_state": {"method": "r²SCAN", "program": "dft", "energy_above_hull_meV_per_atom": 0, "magnetic_order": "none"}, "notes_on_the_results": {"notes": ["The remaining notes are on the crystal's structure and ground state.", "In r²SCAN, a gap as narrow as this crystal's is often half the real one, or less."]}, "run_times": {"this_property": ["r²SCAN relaxation in a fixed cell for the elastic constants, 2 runs (16 atoms, 8×8×8 k-mesh, 4 steps): 1.7 to 1.9 min each on 16 vCPUs (AMD EPYC)."]}}